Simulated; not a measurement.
{"material": "amorphous Hf₃₆La₂₆Si₂₆Ti₁₂ oxide", "nominal_atomic_percent": {"Hf": 12.54, "La": 9.06, "O": 65.16, "Si": 9.06, "Ti": 4.18}, "how_its_cells_were_made": "The learned potential PET-MAD-S 1.6 cooled 6 melts of about 100 atoms (starting temperature 4300 to 4500 K) at 94 to 99 K/ps, with its pressure corrected to DFT's, to 45% of their starting temperature, and then to 300 K in a few ps. VASP, in r²SCAN+rVV10 without spin, then relaxed each glass's atoms and volume at 0 K. Springs kept the hot anions from pairing. So fast a quench leaves more disorder than a real glass has, and the composition may really crystallise or unmix.", "cells": 6, "density": {"method": "The volume that VASP's r²SCAN+rVV10 gave after the learned potential's quench.", "known_error": "It was 4% from the measured density (root mean square) in 45 oxide glasses and dense films.", "g_per_cm3": 6.17}, "thermal_conductivity": {"method": "Calculated by the harmonic theory of Allen and Feldman, in r²SCAN+rVV10 without spin, by our plane-wave PAW DFT code. That relaxed each cell's atoms again at its volume, to 0.003 eV/Å, and found its force constants by perturbation theory, at 500 eV and Γ. They were interpolated to 4×4×4 wavevectors, with the long-ranged forces of the Born charges. A mode's diffusivity sums its couplings to the others by the heat flux, and we gave that sum's delta function a Gaussian's standard deviation of 1.1 to 1.2 meV, which is four spacings of the lower half of the modes. The modes have Bose–Einstein statistics, and the structure is frozen at every temperature. Anharmonicity, the long free paths of sound waves, any electrons' heat and a film's interfaces are left out.", "known_error": "It usually reads low, and it failed its check on films. For about 55 bulk oxide glasses at room temperature, it gave a median 0.8 of the measured value, and 0.65 to 1.1 for eight in ten. About a quarter of those were measured as diffusivities, which we multiplied by our own heat capacities. For 19 oxide and nitride films the median was 0.8 too, but that range was 0.5 to 1.6, and it predicted the changes between one laboratory's films no better than assuming none. In–Zn and In–Ga–Zn oxides read 0.45 to 0.75, and no oxide of Hf or Zr could be checked. Other temperatures are nearly unchecked, and the cold values can be much lower still, as Si₃N₄'s was at 100 K.", "numerical_tests": "In tests on three to fourteen oxide cells each, other k-points, a higher cutoff or HSE06 moved the value at 300 K by under 2%. Twice the atoms moved Al₂O₃'s by 2%, and SiO₂'s by −1 ± 8%. VASP's force constants, with our own sum, agreed within 3% in two cells.", "at_300_k_w_per_m_k": 0.675, "its_standard_error_over_the_cells": 0.02, "by_cell_at_300_k_w_per_m_k": {"1": 0.615, "2": 0.736, "3": 0.662, "4": 0.692, "5": 0.632, "6": 0.711}, "thermal_diffusivity_at_300_k_mm2_per_s": 0.301, "by_temperature_w_per_m_k": {"100 K": 0.348, "150 K": 0.471, "200 K": 0.561, "250 K": 0.627, "300 K": 0.675, "400 K": 0.736, "500 K": 0.771, "600 K": 0.793}}, "minimum_thermal_conductivity": {"method": "Cahill and Pohl's formula, for comparison, with the speeds of sound from Voigt's averages of VASP's r²SCAN+rVV10 elastic constants. For those a learned potential proposed how the ions follow a strain.", "known_error": "For about 75 oxides and nitrides, the value at 300 K was a median 1.0 times the measured one, and 0.7 to 1.6 for eight in ten. Such cells' Young's moduli average about a fifth under the measured ones, so the speeds are probably a tenth low.", "longitudinal_and_transverse_speeds_km_per_s": [4.59, 2.4], "at_300_k_w_per_m_k": 0.84, "at_high_temperature_w_per_m_k": 0.92}, "thermodynamics": {"method": "Our harmonic sums over the same r²SCAN+rVV10 modes of our DFT code, at constant volume.", "known_error": "They weren't checked against measurements. They leave out anharmonicity, expansion, the glass transition and the configurational entropy.", "heat_capacity_j_per_g_k": {"100 K": 0.155, "150 K": 0.229, "200 K": 0.286, "250 K": 0.329, "300 K": 0.363, "400 K": 0.407, "500 K": 0.434, "600 K": 0.451}, "vibrational_entropy_at_300_k_j_per_k_and_mole_of_atoms": 19.7, "zero_point_energy_mev_per_atom": 74.2}, "vibrations": {"method": "Our sums over the same harmonic r²SCAN+rVV10 modes and Allen–Feldman diffusivities of our DFT code, with the cells pooled. A participation ratio is 1 where all atoms share a mode's energy equally.", "known_error": "They weren't checked against measurements. In four cells of various glasses, VASP's wavenumbers agreed within about 5 cm⁻¹ (root mean square). So small a cell describes the lowest band poorly, and overstates a localised mode's participation ratio.", "columns": ["per cent of the modes", "their mean diffusivity in mm²/s", "per cent of the conductivity at 300 K", "their mean participation ratio at Γ", "per cent of the infrared intensity at Γ, by the Born charges of every cell"], "by_wavenumber_per_cm": {"0 to 100": [10.4, 0.508, 23.8, 0.2, 1.1], "100 to 200": [17.8, 0.319, 24.9, 0.31, 5.8], "200 to 300": [15.5, 0.26, 16.4, 0.39, 12.6], "300 to 400": [13.4, 0.253, 12.4, 0.35, 15.7], "400 to 500": [12.0, 0.254, 9.6, 0.32, 16.8], "500 to 600": [10.3, 0.266, 7.3, 0.3, 12.1], "600 to 700": [5.5, 0.272, 3.3, 0.21, 6.7], "700 to 800": [3.8, 0.156, 1.0, 0.12, 5.5], "800 to 900": [4.1, 0.099, 0.5, 0.08, 8.2], "900 to 1000": [4.8, 0.13, 0.6, 0.09, 9.0], "1000 to 1100": [2.3, 0.141, 0.3, 0.06, 6.1], "1100 to 1200": [0.2, 0.036, 0.0, 0.02, 0.3]}}, "dielectric_response": {"method": "Perturbation theory in r²SCAN+rVV10 by our DFT code, on a shifted 2×2×2 mesh, with the ions' part from the harmonic modes at Γ. One soft mode can dominate that part in a cell, so these are medians over every cell.", "known_error": "These weren't themselves checked against measurements. In 356 oxide cells both constants were a median 2% above those of a method in VASP, whose static constant erred by about 25% against measured oxides. That one was 1.6 to 1.8 times too high for five of nine films with much La or Zr, and only 0.4 to 0.6 of the four highest measured constants, those of Nb₂O₅, SrTa₂O₆, LaLuO₃ and a bismuth borate.", "electronic_dielectric_constant": 3.79, "static_dielectric_constant": 17.4, "mean_born_charges_e": {"Hf": 4.82, "La": 4.21, "O": -2.28, "Si": 3.44, "Ti": 4.51}}, "run_times": ["r²SCAN+rVV10 relaxation, perturbation theory with a field and Allen–Feldman sums in our DFT code, 6 runs (98 to 103 atoms): 660 to 883 s each on 16 vCPUs (AMD EPYC)."]}